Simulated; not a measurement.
{"formula": "Cu2ZnSnS4", "space_group": "Pmn2_1", "property": "point defect", "of": {"defect": "N on S's site", "site": ["S", "2a", 0, 0.671, 0.383]}, "method": {"name": "r²SCAN supercell at one k-point, searched from several starting structures in PBEsol, corrected for its size, and set against HSE06's band edges", "program": "VASP 6.6.1, with our DFT code for the band edges and the permittivity, and pydefect 0.10.1 for the correction", "known_error": "Twenty-four acceptors' levels were 0.26 eV from measured ones on average, and mostly too deep, and localised holes were up to 0.8 eV too deep; formation energies were 0.5 eV off for Schottky and Frenkel pairs, nearly all in halides, and a like calculation of neutral oxygen vacancies was 0.8 eV off."}, "notes": ["N₂ is taken as no richer than at 1000 K and 1 bar, and all else is at 0 K.", "Only the nearest neighbours are listed, so longer bonds may be left out.", "The remaining notes are on the crystal's structure and ground state.", "A real form can lie above another if it is made at high pressure or temperature. DFT can also misrank two forms, as r²SCAN puts rutile above anatase, and hcp Co above bcc.", "r²SCAN puts Cu's and Ag's filled d levels too high, so such a compound's gap is typically 0.6 to 1.1 eV too narrow, and can close."], "caution": "Some of these results are doubtful; see the notes after them.", "structure": {"cell": {"a": 7.607, "b": 6.615, "c": 6.304}, "sites": [["Cu", "4b", 0.2508, 0.1683, 0], ["Zn", "2a", 0, 0.3341, 0.4953], ["Sn", "2a", 0, 0.664, 0.9957], ["S", "2a", 0, 0.3177, 0.867], ["S", "2a", 0, 0.671, 0.383], ["S", "4b", 0.2432, 0.1554, 0.3628]], "relaxed_in": "r²SCAN", "starting_structure": "a calculated one from the Materials Project"}, "values": {"host_band_gap_eV": 1.22, "stable_charges": [0, -1], "further_charges_may_be_stable": true, "transition_levels": [{"charges": "0/-1", "above_valence_band_eV": 0.47, "below_conduction_band_eV": 0.75, "kind": "hole localised at the defect"}], "formation_energy_with_fermi_level_at_valence_band_top_eV": {"0": 2.77, "-1": 3.23}, "formation_energy_with_fermi_level_in_mid_gap_eV": 2.62, "growth_for_these_energies": {"favours_the_defect": "most", "chemical_potentials_from_elements_at_0_K_eV": {"N": -1.03, "S": -0.84}, "in_equilibrium_with": ["the phases into which the crystal would decompose, in its place", "elemental Cu", "N₂ gas at 1000 K and 1 bar", "solid SnS from the Materials Project", "solid ZnS from the Materials Project"]}, "unpaired_electrons": {"0": 1, "-1": 0}, "capture_of_a_carrier": {"charge_before": 0, "captures": "electron", "zero_phonon_line_eV": 0.75, "relaxation_energy_eV": 0.12, "mean_phonon_energy_meV": null, "huang_rhys_factor": null, "classical_barrier_to_nonradiative_capture_eV": null, "emission_peak_if_radiative_eV": 0.64, "emission_width_at_300_K_eV": 0.18}}, "ground_state": {"method": "r²SCAN", "program": "our DFT code", "energy_above_hull_meV_per_atom": 10, "magnetic_order": "none"}, "notes_on_the_results": {"notes": ["Charges from +1 to −1 were calculated, in a supercell of 64 atoms whose images lie 11.9 Å apart. There, at one mean-value k-point, away from Γ, VASP relaxed eight defect structures with PBEsol, and then, with r²SCAN, the best at each charge that the defect held. A relaxation stops, often at its first step in the second functional, once it is predicted to gain under 4 meV more in the first or 8 meV in the second, and that gain is counted. One that runs out of steps may have up to 50 meV left. The size correction (after Kumagai and Oba) uses a static permittivity of 9.9 to 11.2 by axis, from our DFT code's perturbation theory with r²SCAN. That functional gives this crystal a direct gap of only 0.39 eV, so the permittivity is a rough one, from a coarse k-mesh that avoids the points of high symmetry. Of three sites it is on the one that is lowest at a charge of −1, by 0.02 and 0.02 eV in PBEsol. Its other charges were started only there, and on another site its levels may differ.", "Aligned by the mean electrostatic potential, HSE06's valence-band top lies 0.68 eV below r²SCAN's, and its conduction-band bottom 0.13 eV above r²SCAN's, whose gap is 0.41 eV with the supercell's settings. These values leave out spin–orbit coupling, which hardly changes the ground state's gap. Unless it is said below, a deep level stays put while those edges move, so its depth changes by that edge's shift.", "At the level (0/−1) the hole is localised on a pair of Cu that were 3.14 Å apart. Its energy is taken from the orbital that it empties, in the distorted cell with that orbital filled, since r²SCAN would spread it out, and moves with the valence-band top from r²SCAN to HSE06. It isn't known whether the defect can turn positive, since no starting structure put a second hole into the first one's distortion.", "At a charge of −1, it has 1 Zn at 1.96 Å, 2 Cu at 1.98 Å and 1 Sn at 2.03 Å, where S had 2 Cu at 2.30 Å, 1 Zn at 2.34 Å and 1 Sn at 2.44 Å. At a charge of 0 the defect has the localised hole. It is shared by two Cu, which close from 3.14 to 3.00 Å and hold 30% of its orbital each.", "These energies put the crystal 10 meV per atom above its competing phases of other formulas, which is within the functional's error, so it is taken as level with them, which narrows the chemical potentials' range or fixes them.", "At a charge of 0 the defect can capture an electron from the conduction-band bottom, which frees 0.75 eV. The atoms then move, by 1.7 amu^½ Å in mass-weighted distance, and give 0.12 eV to phonons, so the emission peaks at 0.64 eV. Of that relaxation, 0.04 eV is the correction for the cell's size, mostly for the ions' polarisation beyond it. The motion and its forces are only those within the cell. They relax too little within the cell for the phonons' energy to be told from noise, but by a classical estimate the band is 0.18 eV wide at half its height at 300 K. As it came, that energy is 30 meV, for a Huang–Rhys factor of 3.9, which is only for information. The two states' parabolas cross 0.86 eV up, which is the classical barrier to capture without light. Any error in HSE06's gap passes into these energies. With so little relaxation the barrier can't be told from noise either. In our tests in GaN, this method's emission peaks were 0.15 to 0.9 eV too low.", "The remaining notes are on the crystal's structure and ground state.", "Another structure of this formula, a measured one (COD 4328658) in space group I-4, lies 8 meV per atom below the crystal."]}, "run_times": {"this_property": ["Our DFT code, r²SCAN single point (16 atoms, 36 k-points): 27 s on 4 vCPUs (Intel Xeon).", "Our DFT code, HSE06 single point (16 atoms, 54 k-points): 2.9 min on 16 vCPUs (AMD EPYC).", "Our DFT code, r²SCAN single point with band energies (16 atoms, 64 k-points, bands at 4 k-points): 48 s on 4 vCPUs (Intel Xeon).", "Our DFT code, r²SCAN DFPT permittivity and Born charges with their ground state (16 atoms, 36 k-points): 5.3 min on 16 vCPUs (AMD EPYC).", "Our DFT code, r²SCAN DFPT Γ-point phonons with their ground state (16 atoms, 36 k-points): 75 min on 16 vCPUs (AMD EPYC).", "pydefect, finite-size charge corrections, 11 runs: 2 to 3 s each on 4 vCPUs, summing to 25 s.", "Its runs, timed or not, include those on the perfect crystal, and any on an element, but not those behind its hull of competing phases."]}}